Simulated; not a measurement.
{"material": "amorphous SiO₂/largely crystalline HfO₂ with an oxide layer of 50% Dy and 50% Sn", "family": "dipole layers between amorphous silica and largely crystalline hafnia", "design": {"dopant": "Sn", "codopant": "Dy", "share": 50}, "added_cations_1e14_per_cm2": {"Dy": 3.63, "Sn": 3.63}, "method": "Learned potentials made this structure. NEP89 quenched the two films, and PET-MAD relaxed them, and then, with every mass set to 25 u, melted the middle of the stack at 5000 K, held it at 3200 K for 4.5 ps, cooled it to 1400 K in 9 ps and then to 100 K, and relaxed it. r²SCAN in our DFT code at 500 eV (PAW, Γ point, dipole correction) then relaxed it for up to 12 steps, towards 0.12 eV/Å. Atoms tagged 0 stayed where the potentials put them, and those tagged 2 moved as one body. The undoped stacks' and crystalline oxides' values were calculated beforehand in our DFT code, with the same PAW files. A threshold shift is the vacuum step of a blank, which is the same stack with a layer of HfO₂, less this stack's. The learned potential is poor for open 4f shells, so it melted Y in place of Dy, and only the DFT relaxation tells the two apart. There Dy is trivalent, with its 4f electrons held in the core, so their levels are left out of the gap.", "check_against_measurements": "This method missed its check: for six elements, differences between mean shifts were 0.32 V off, where 0.25 was allowed and predicting no change gives 0.44. That supports a large change's direction, and not its size. The other quantities are unchecked. Measured with Dy alone, in other stacks: about −0.25 V from a 1 nm cap, of which an unknown share reached the interface (Van Elshocht et al., Journal of Vacuum Science and Technology B 27, 209, 2009). No measured shift was compared for Sn.", "limits": "There is no silicon channel, gate metal or fixed charge, and the layer was put at the interface by hand. The potentials have no explicit long-range electrostatics. PET-MAD's energies favour large dipoles more than r²SCAN's do, so it probably exaggerates differences between layers. The slab's free faces can set its gap. The melt's height is fixed by an assumed volume for each oxide, which the added thickness mostly repeats.", "note": "This is one small glass. Its step scatters from glass to glass by 0.6 to 1.2 V, depending on the layer, so only the mean of many is a prediction. A state's shares are as our DFT code divides it among the atoms, and another division would give other shares.", "caution": "Some of these results are doubtful; see the notes after them.", "zero_of_the_shifts": "The blank only adds HfO₂ to HfO₂, which should shift nothing, yet its vacuum step lies 0.26 ± 0.05 V from that of the stack with no layer, for an unknown cause. So the zero of these shifts is unsure by about that much, and those from the blank were mostly more negative than the measured ones. This layer's mean shift is negative from the blank and positive from the stack with no layer, so the calculation doesn't show which way it moves a threshold.", "threshold_shift_of_all_cells_V": {"mean": -0.231, "standard_error": 0.069, "cells": 121, "mean_from_the_stack_with_no_layer": 0.03}, "r2SCAN": {"vacuum_step_hafnia_less_silica_eV": -0.999, "slab_gap_eV": 3.225, "highest_filled_state_shares": {"O": 0.95, "Si": 0.0, "Hf": 0.02, "Dy": 0.03, "Sn": 0.0}, "lowest_empty_state_shares": {"O": 0.6, "Si": 0.03, "Hf": 0.04, "Dy": 0.02, "Sn": 0.31}, "threshold_shift_V": -0.945, "largest_force_left_eV_per_angstrom": 0.108, "dopants": {"Dy": {"effective_coordination_number": 5.6, "oxygen_bond_angstrom": 2.271, "share_of_its_oxygens_on_Si": 0.12, "share_of_its_oxygens_on_Hf": 0.88}, "Sn": {"effective_coordination_number": 4.87, "oxygen_bond_angstrom": 2.017, "share_of_its_oxygens_on_Si": 0.29, "share_of_its_oxygens_on_Hf": 0.65}}, "Si_O_Si_bridges": 44, "oxygens_on_one_Si": 8, "O_O_bonds": 0}, "structure_from_the_learned_potentials": {"cell_angstrom": [10.5, 10.5, 29.0], "elements": "O O O O O Si Si O Si Si Si Si O O O O O O Si O O O Si O Si Si O Si Si O O O O O O Si O O O O Si O O O O Si Si Si O O O Si Si Si O O O O O O O Si O O O Si O O Si Si O O Hf Hf O Hf Hf O Hf O O O O O Hf O O O O Hf O O Hf Hf Hf Hf Hf O Hf O O Hf Hf O O O O O O O O Hf O O Hf O Hf O O O O O Hf O O Hf O O O O O Hf O O O O Hf O Hf O O O Hf O Dy Sn O O Sn O O O O Dy Dy O Sn Dy O O O O O Sn O O", "tags": "1110001010101101001111000100110001011100111010110101001111011100011100002121211222111211111221211111222121112222222222212111111221222111211212221111111111111111111111", "positions_angstrom": [[7.087, 0.726, 9.241], [1.273, 7.871, 9.604], [10.132, 8.804, 12.379], [3.056, 2.138, 5.174], [9.836, 2.84, 7.466], [6.588, 8.017, 8.423], [9.512, 7.322, 12.103], [6.633, 6.939, 7.219], [2.806, 8.213, 9.234], [5.746, 5.693, 6.731], [7.038, 3.714, 12.191], [9.728, 3.36, 5.912], [9.01, 10.126, 10.491], [5.465, 0.634, 11.311], [7.892, 8.933, 8.269], [2.825, 0.412, 10.967], [4.562, 0.267, 6.341], [6.863, 2.815, 7.406], [6.7, 6.734, 11.354], [0.012, 3.617, 12.097], [7.445, 2.483, 11.193], [6.465, 7.312, 9.879], [1.737, 2.535, 6.007], [1.404, 1.349, 7.084], [3.181, 6.99, 6.587], [0.657, 6.373, 9.837], [0.522, 5.616, 8.416], [4.098, 9.515, 7.208], [9.671, 10.293, 11.959], [4.07, 9.436, 12.719], [2.936, 9.624, 8.359], [5.341, 8.984, 8.097], [10.031, 4.957, 6.037], [0.453, 0.844, 11.91], [1.696, 6.51, 6.185], [1.579, 1.434, 10.841], [3.638, 8.019, 10.614], [2.997, 7.044, 13.196], [3.284, 7.019, 8.221], [5.412, 4.876, 8.092], [4.041, 0.409, 12.063], [0.696, 1.515, 9.512], [7.088, 5.608, 14.43], [1.871, 3.975, 6.776], [2.225, 2.876, 11.094], [6.883, 3.196, 5.812], [1.516, 4.154, 11.826], [4.839, 2.57, 13.971], [3.531, 8.483, 6.085], [2.302, 4.449, 13.168], [0.426, 2.668, 5.052], [3.863, 7.911, 12.217], [5.512, 3.273, 8.207], [0.095, 1.511, 8.039], [9.769, 6.721, 10.61], [7.881, 7.51, 12.145], [1.535, 5.431, 10.811], [10.009, 6.321, 13.239], [6.562, 4.777, 5.682], [10.117, 1.616, 17.033], [8.808, 0.573, 13.124], [8.383, 10.292, 8.997], [9.449, 0.382, 7.941], [4.343, 6.039, 6.006], [8.344, 2.953, 5.204], [6.359, 1.597, 10.381], [5.417, 2.722, 9.698], [5.447, 7.217, 12.378], [0.892, 5.282, 6.877], [4.426, 1.811, 5.965], [4.299, 2.592, 7.388], [5.72, 2.302, 5.116], [7.419, 1.962, 23.518], [0.338, 3.331, 19.87], [2.166, 0.818, 23.938], [1.081, 6.113, 17.459], [3.918, 1.968, 23.518], [5.578, 3.41, 12.786], [0.913, 2.949, 16.326], [2.163, 6.072, 23.946], [0.415, 3.221, 21.939], [9.166, 8.511, 23.887], [7.484, 9.198, 17.979], [2.357, 9.666, 20.285], [3.689, 3.424, 19.812], [5.67, 0.818, 23.941], [9.427, 9.652, 16.337], [4.643, 6.557, 15.359], [4.516, 7.226, 17.925], [8.638, 7.746, 16.992], [9.131, 9.328, 20.164], [0.413, 5.747, 22.131], [3.913, 7.222, 23.516], [2.71, 0.63, 18.647], [9.166, 9.879, 22.409], [5.643, 5.677, 18.576], [7.168, 8.318, 19.809], [5.583, 4.326, 20.261], [0.629, 8.621, 19.71], [7.47, 6.746, 18.382], [9.163, 6.07, 23.948], [0.415, 1.964, 23.519], [5.667, 9.883, 22.413], [2.248, 7.004, 16.136], [5.665, 6.074, 23.945], [0.758, 1.49, 14.658], [9.946, 3.612, 15.018], [2.069, 7.251, 19.156], [7.418, 0.496, 22.12], [5.665, 3.26, 23.893], [9.166, 3.256, 23.901], [2.165, 9.885, 22.409], [2.162, 8.513, 23.882], [0.415, 8.473, 21.929], [7.416, 7.219, 23.518], [0.415, 0.5, 22.123], [9.165, 4.629, 22.426], [7.425, 3.219, 21.94], [5.662, 8.514, 23.888], [5.348, 9.083, 15.244], [3.916, 8.474, 21.929], [1.995, 2.062, 19.837], [3.738, 8.385, 16.335], [2.08, 4.54, 20.342], [5.589, 6.995, 20.176], [3.045, 5.504, 14.67], [9.322, 1.99, 19.729], [7.42, 8.468, 21.931], [3.915, 5.746, 22.132], [4.399, 1.807, 18.796], [3.919, 0.5, 22.125], [5.666, 4.634, 22.423], [2.167, 3.259, 23.893], [5.635, 9.542, 20.233], [10.241, 7.513, 18.249], [6.752, 4.147, 17.808], [0.414, 7.221, 23.515], [8.21, 3.618, 13.3], [3.975, 8.245, 19.68], [9.164, 0.813, 23.939], [0.81, 10.102, 18.31], [7.418, 5.746, 22.132], [2.163, 4.632, 22.422], [3.917, 3.222, 21.936], [8.917, 0.392, 18.351], [6.182, 7.351, 14.463], [7.789, 8.191, 15.198], [5.848, 1.69, 14.908], [9.868, 2.314, 13.436], [0.534, 4.173, 18.031], [3.834, 1.53, 13.203], [2.303, 9.558, 15.647], [1.78, 4.703, 15.977], [7.602, 3.317, 19.671], [7.092, 10.446, 15.662], [2.286, 1.558, 16.913], [9.002, 5.264, 14.552], [5.367, 2.724, 16.952], [3.817, 9.544, 18.058], [6.934, 5.144, 11.394], [7.105, 1.306, 17.341], [9.235, 4.555, 20.318], [9.756, 6.17, 16.205], [0.721, 0.031, 16.145], [4.194, 3.651, 15.007], [4.06, 4.42, 18.111]]}, "structure_after_r2SCAN": {"cell_angstrom": [10.5, 10.5, 29.0], "elements": "O O O O O Si Si O Si Si Si Si O O O O O O Si O O O Si O Si Si O Si Si O O O O O O Si O O O O Si O O O O Si Si Si O O O Si Si Si O O O O O O O Si O O O Si O O Si Si O O Hf Hf O Hf Hf O Hf O O O O O Hf O O O O Hf O O Hf Hf Hf Hf Hf O Hf O O Hf Hf O O O O O O O O Hf O O Hf O Hf O O O O O Hf O O Hf O O O O O Hf O O O O Hf O Hf O O O Hf O Dy Sn O O Sn O O O O Dy Dy O Sn Dy O O O O O Sn O O", "tags": "1110001010101101001111000100110001011100111010110101001111011100011100002121211222111211111221211111222121112222222222212111111221222111211212221111111111111111111111", "positions_angstrom": [[7.109, 0.738, 9.282], [1.265, 7.905, 9.564], [10.176, 8.887, 12.364], [3.056, 2.138, 5.174], [9.836, 2.84, 7.466], [6.588, 8.017, 8.423], [9.531, 7.422, 12.078], [6.633, 6.939, 7.219], [2.804, 8.224, 9.221], [5.746, 5.693, 6.731], [7.044, 3.809, 12.182], [9.728, 3.36, 5.912], [9.075, 10.162, 10.474], [5.547, 0.717, 11.398], [7.892, 8.933, 8.269], [2.926, 0.548, 10.916], [4.562, 0.267, 6.341], [6.863, 2.815, 7.406], [6.71, 6.834, 11.369], [0.033, 3.709, 12.06], [7.473, 2.599, 11.164], [6.455, 7.343, 9.878], [1.737, 2.535, 6.007], [1.404, 1.349, 7.084], [3.181, 6.99, 6.587], [0.647, 6.416, 9.819], [0.522, 5.616, 8.416], [4.098, 9.515, 7.208], [9.748, 10.387, 11.934], [4.063, 9.54, 12.703], [2.936, 9.624, 8.359], [5.341, 8.984, 8.097], [10.031, 4.957, 6.037], [0.549, 0.896, 11.881], [1.696, 6.51, 6.185], [1.636, 1.522, 10.808], [3.653, 8.086, 10.587], [2.988, 7.163, 13.142], [3.284, 7.019, 8.221], [5.412, 4.876, 8.092], [4.078, 0.526, 12.076], [0.716, 1.571, 9.498], [7.108, 5.794, 14.455], [1.871, 3.975, 6.776], [2.246, 2.979, 11.058], [6.883, 3.196, 5.812], [1.542, 4.245, 11.808], [4.835, 2.704, 13.982], [3.531, 8.483, 6.085], [2.335, 4.566, 13.14], [0.426, 2.668, 5.052], [3.882, 8.025, 12.184], [5.512, 3.273, 8.207], [0.095, 1.511, 8.039], [9.765, 6.789, 10.588], [7.902, 7.634, 12.114], [1.554, 5.518, 10.794], [10.018, 6.412, 13.21], [6.562, 4.777, 5.682], [10.185, 1.891, 17.004], [8.866, 0.712, 13.048], [8.392, 10.292, 9.006], [9.449, 0.382, 7.941], [4.343, 6.039, 6.006], [8.344, 2.953, 5.204], [6.401, 1.651, 10.405], [5.418, 2.722, 9.695], [5.468, 7.36, 12.37], [0.892, 5.282, 6.877], [4.426, 1.811, 5.965], [4.299, 2.592, 7.388], [5.72, 2.302, 5.116], [7.437, 2.278, 23.433], [0.358, 3.612, 19.798], [2.184, 1.135, 23.852], [1.104, 6.362, 17.402], [3.936, 2.285, 23.433], [5.588, 3.497, 12.774], [0.98, 3.189, 16.264], [2.181, 6.388, 23.86], [0.433, 3.538, 21.854], [9.184, 8.828, 23.802], [7.479, 9.515, 17.854], [2.387, 9.97, 20.202], [3.704, 3.732, 19.738], [5.688, 1.135, 23.856], [9.428, 9.948, 16.287], [4.664, 6.766, 15.307], [4.539, 7.513, 17.87], [8.688, 8.015, 16.938], [9.148, 9.612, 20.066], [0.431, 6.064, 22.046], [3.931, 7.538, 23.43], [2.759, 0.926, 18.587], [9.184, 10.196, 22.324], [5.674, 5.977, 18.52], [7.175, 8.65, 19.724], [5.608, 4.634, 20.18], [0.662, 8.906, 19.636], [7.493, 7.073, 18.314], [9.181, 6.386, 23.863], [0.433, 2.281, 23.433], [5.685, 10.2, 22.327], [2.312, 7.224, 16.112], [5.683, 6.391, 23.86], [0.787, 1.687, 14.595], [9.925, 3.762, 15.012], [2.099, 7.548, 19.098], [7.436, 0.813, 22.035], [5.683, 3.577, 23.807], [9.184, 3.573, 23.816], [2.183, 10.202, 22.324], [2.18, 8.83, 23.796], [0.433, 8.79, 21.843], [7.434, 7.536, 23.432], [0.433, 0.817, 22.038], [9.183, 4.946, 22.341], [7.443, 3.536, 21.854], [5.68, 8.831, 23.802], [5.396, 9.288, 15.236], [3.934, 8.79, 21.844], [2.018, 2.36, 19.757], [3.751, 8.637, 16.286], [2.096, 4.847, 20.252], [5.616, 7.316, 20.116], [3.071, 5.683, 14.62], [9.362, 2.266, 19.706], [7.438, 8.785, 21.846], [3.933, 6.063, 22.047], [4.435, 2.107, 18.746], [3.937, 0.816, 22.04], [5.684, 4.951, 22.338], [2.185, 3.576, 23.808], [5.657, 9.873, 20.13], [10.295, 7.814, 18.158], [6.791, 4.477, 17.734], [0.432, 7.538, 23.43], [8.204, 3.742, 13.296], [3.995, 8.541, 19.615], [9.182, 1.13, 23.854], [0.845, 10.385, 18.244], [7.436, 6.062, 22.046], [2.181, 4.949, 22.336], [3.935, 3.538, 21.851], [8.977, 0.69, 18.318], [6.225, 7.551, 14.462], [7.838, 8.415, 15.13], [5.849, 1.869, 14.951], [9.859, 2.463, 13.415], [0.605, 4.418, 17.952], [3.848, 1.641, 13.22], [2.298, 9.781, 15.583], [1.688, 4.991, 15.838], [7.621, 3.573, 19.589], [7.096, 10.656, 15.781], [2.354, 1.806, 16.831], [9.011, 5.425, 14.569], [5.421, 3.013, 16.93], [3.841, 9.83, 17.976], [6.936, 5.248, 11.414], [7.162, 1.656, 17.408], [9.246, 4.845, 20.212], [9.754, 6.399, 16.175], [0.746, 0.282, 16.102], [4.194, 3.831, 14.976], [4.085, 4.721, 18.031]]}, "notes_on_the_results": {"known_limit": "Where our DFT code holds a lanthanide's 4f shell in the core, it uses pslibrary's PAW files with an added f projector. That projector was set by agreement with VASP, so a repeat in VASP isn't wholly independent. "}, "run_times": ["melt and quench of 2 cells with the learned potential PET-MAD, 64 runs (166 atoms): 2,540 to 7,335 s each on 4 vCPUs (AMD EPYC, Intel Xeon).", "r²SCAN relaxation in our DFT code, 127 runs (166 atoms): 110 to 2,167 s each on 16 vCPUs (AMD EPYC, Intel Xeon).", "HSE06 single point in our DFT code, 3 runs (166 atoms): 571 to 743 s each on 16 vCPUs (AMD EPYC)."]}